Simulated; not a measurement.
{"formula": "Tl2LaHoS4", "space_group": "P2/m", "property": "refractive index and optical absorption", "method": {"name": "r²SCAN+rVV10 by independent particles, moved to HSE06's gap, without excitons, local fields, phonons or spin–orbit coupling", "program": "our DFT code", "known_error": "We have no test with 4f electrons held in the core, and in our tests on 54 other crystals with direct gaps over 1.2 eV, it missed the refractive index measured below the gap by 3% on average."}, "notes": ["If p, d or f levels of Tl form a band edge, spin–orbit coupling mixes them, which can brighten a weak or forbidden transition, though not one that parity forbids, and can shrink the spread between polarisations. The 4f electrons of Ho are held in the core, so every transition from or to them is missing, and the real crystal can absorb light below these onsets. r²SCAN+rVV10 misplaces the f levels of La, so the transitions from or to them are unreliable.", "Spin–orbit coupling, which is left out, narrows the band gap by an estimated 0.12 eV, but hardly changes the least direct one.", "The onsets share the error of HSE06's gap. In our tests on six semiconductors with 4f electrons in the core, HSE06's gap was narrower than the measured one, mostly an edge of absorption, by 0.35 eV on average and by up to 0.6.", "Coordinates of k are in the reciprocal axes of the conventional cell.", "The remaining notes are on the crystal's structure and ground state.", "Ho is calculated as trivalent, with its 4f electrons held in the core, so their moment and levels are left out. Its PAW file is pslibrary's, regenerated with an added f projector that was set by agreement with VASP.", "The gap in r²SCAN+rVV10 is typically 20 to 30% too narrow, by our tests.", "With spin–orbit coupling a gap in r²SCAN+rVV10 is usually too narrow, so it needn't be nearer the real one than the gap without.", "The ground state's values with spin–orbit coupling are our DFT code's without it, plus the changes that VASP finds in r²SCAN, since our DFT code can't add it with our PAW files that hold 4f electrons in the core."], "caution": "The crystal's structure or ground state is in some doubt; see the notes after the results.", "structure": {"cell": {"a": 7.127, "b": 4.103, "c": 7.782, "beta": 107.66}, "sites": [["Tl", "1a", 0, 0, 0], ["Tl", "1e", 0.5, 0.5, 0], ["La", "1f", 0, 0.5, 0.5], ["Ho", "1g", 0.5, 0, 0.5], ["S", "2m", 0.2493, 0, 0.7059], ["S", "2n", 0.279, 0.5, 0.2991]], "relaxed_in": "r²SCAN+rVV10", "starting_structure": "a calculated one from the Alexandria database"}, "values": {"refractive_index_at_long_wavelengths": 2.57, "electronic_permittivity": 6.6, "refractive_index_at_589_nm": 2.76, "refractive_index_at_589_nm_by_polarisation": {"along b": 2.73, "along a": 2.74, "perpendicular to the ab plane": 2.8}, "birefringence_at_long_wavelengths": 0.048, "birefringence_at_589_nm": 0.063, "abbe_number": null, "onset_of_direct_absorption_at_1_per_μm_eV": 3.15, "onset_above_band_gap_eV": 0.98, "onset_of_direct_absorption_at_10_per_μm_eV": 3.73, "direct_absorption_at_589_nm_per_μm": 0, "efficiency_of_an_ideal_solar_cell_0.5_μm_thick_by_direct_absorption_percent": 3.2}, "ground_state": {"method": "r²SCAN+rVV10", "program": "our DFT code", "energy_above_hull_meV_per_atom": 20, "magnetic_order_without_4f_moments": "none"}, "notes_on_the_results": {"notes": ["Every transition is moved up by 0.37 eV, which makes the least direct gap 2.46 eV, as in HSE06. The band gap in HSE06 is 2.17 eV, and without phonons nothing is absorbed between the two.", "The transition across r²SCAN+rVV10's least direct gap, at the zone-boundary point k = (0, 0, 0.5), is weak: its Kane energy 2|p|²/m is 0.05 eV, as a mean over polarisations. The first transition at that point whose mean Kane energy is 1 eV or more lies 1.46 eV higher.", "Direct absorption that is under 1 per μm, but can still matter in a thick piece, begins at the least direct gap of 2.46 eV.", "Some polarisation reaches 1 per μm at 2.99 eV, and at 3.35 eV all of them do, a spread of 0.35 eV. The first polarisation lies nearly perpendicular to the ab plane and the last at 5° from a, 81° apart.", "Up to 9 eV, the mean ε₂, smoothed by 0.1 eV, has a peak of 13 at 4.4 eV.", "The mean index rises by 0.1614 from 656 to 486 nm, for an Abbe number of 10.9, which doesn't count, since the crystal absorbs at or near those wavelengths.", "Sunlight (AM1.5G) offers 11.2 mA/cm² above the band gap of 2.17 eV, of which a film 500 nm thick on a mirror, with no reflection at its front, absorbs 1.9 by direct transitions. With only the radiative loss of a perfect absorber with that gap, a film's efficiency would be 3.2%.", "The remaining notes are on the crystal's structure and ground state.", "The ground state's band edges weren't searched for again with spin–orbit coupling, so its gap with that may be too wide."]}, "run_times": {"this_property": ["Our DFT code, HSE06 single point with band energies (8 atoms, 50 k-points, bands at 7 k-points): 2.9 min on 16 vCPUs (Intel Xeon).", "Our DFT code, r²SCAN+rVV10 single point with independent-particle optics (8 atoms, 80 k-points, 93 bands, k·p interpolation between the k-points): 76 s on 4 vCPUs (Intel Xeon).", "Our DFT code, r²SCAN+rVV10 single point with independent-particle optics (8 atoms, 80 k-points, 1 k-point for the optics, 32 empty bands): 30 s on 4 vCPUs (Intel Xeon).", "Together these used 53 vCPU-minutes."]}}